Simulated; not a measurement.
{"formula": "Cs2O2", "space_group": "Immm", "property": "point defect", "of": {"defect": "C on O's site"}, "method": {"name": "HSE06 supercell at one k-point, with the atoms held where r²SCAN+rVV10 left them after a search in PBEsol, and corrected for its size", "program": "VASP 6.6.1, with our DFT code for the band gap and the permittivities, and pydefect 0.10.1 for the correction"}, "notes": ["Charges from +2 to −2 were calculated, in a supercell of 48 atoms whose images lie 9.8 Å apart. There, at one mean-value k-point, away from Γ, VASP relaxed 18 defect structures with PBEsol, and then, with r²SCAN+rVV10, the best at each charge that the defect held. A relaxation stops, often at its first step in the second functional, once it is predicted to gain under 4 meV more in the first or 8 meV in the second, and that gain is counted. One that runs out of steps may have up to 50 meV left. The size correction (after Kumagai and Oba) uses a static permittivity of 6.7 to 7.4 by axis.", "Only the nearest neighbours are listed, so longer bonds may be left out.", "The remaining notes are on the crystal's structure and ground state.", "The gap in r²SCAN+rVV10 is typically 20 to 30% too narrow, by our tests."], "caution": "Some of these results are doubtful; see the notes after them.", "structure": {"cell": {"a": 4.258, "b": 6.384, "c": 7.483}, "sites": [["Cs", "4i", 0, 0, 0.2517], ["O", "4g", 0, 0.383, 0]], "relaxed_in": "r²SCAN+rVV10", "starting_structure": "a measured one from the Crystallography Open Database"}, "values": {"host_band_gap_eV": 3.22, "stable_charges": [0], "transition_levels": []}, "ground_state": {"method": "r²SCAN+rVV10", "program": "our DFT code", "energy_above_hull_meV_per_atom": 0, "magnetic_order": "none"}, "notes_on_the_results": {"notes": ["VASP then ran HSE06 on two of the defect's structures and on the perfect cell, with the atoms held. Those are the states that were stable in r²SCAN or might become so, and the hybrid hasn't tested any other charge. The valence-band top is the perfect cell's highest level, moved by r²SCAN's step from its k-point to the true top, and the gap of 3.2 eV is HSE06's by our DFT code.", "The defect is neutral at every Fermi level, with no level found in the gap. No positive state was found to be stable in the gap. No negative state was found to be stable in the gap (though the crossing (0/−1) lies only 0.03 eV inside the conduction band).", "Counting from the valence-band top, the study from r²SCAN+rVV10's energies, in the same gap, has no level in the gap.", "At a charge of 0, it has 2 O at 1.29 to 1.33 Å, where O had 1 O at 1.49 Å, and one O atom has moved 3.1 Å towards the defect's site.", "At a charge of −1, HSE06 leaves a force of 0.7 eV/Å, net of any in the perfect cell, on an atom of a localised state that misses being stable by 0.03 eV, so that state might gain up to some tenths of an eV by relaxing.", "HSE06 often makes so wide a gap too narrow, by a few tenths of an eV or, in the widest, by over 2 eV, so levels may lie further from one edge or both than is given, and one just inside the true gap may be missed."], "on_the_method": {"known_error": "Only two deep acceptors' levels were checked, which were 0.06 and 0.13 eV deeper than measured."}}, "run_times": {"this_property": ["Our DFT code, r²SCAN single point, 2 runs (4 atoms): 4 s (96 k-points) and 6 s (360 k-points) on 4 vCPUs (AMD EPYC).", "Our DFT code, r²SCAN single point with band energies, 3 runs (4 atoms, 96 k-points): from 4 s (bands at 15 k-points) to 7 s (bands at 126 k-points) on 4 vCPUs (AMD EPYC), summing to 15 s.", "Our DFT code, HSE06 single point with band energies (4 atoms, 108 k-points, bands at 2 k-points): 27 s on 16 vCPUs (Intel Xeon).", "Our DFT code, r²SCAN single point with band energies (4 atoms, 192 k-points, bands at 4 k-points): 3 s on 4 vCPUs (AMD EPYC 9R45).", "Our DFT code, r²SCAN DFPT Γ-point phonons, permittivity and Born charges with their ground state (4 atoms, 160 k-points, further k-points of its own for the field's response): 28 s on 4 vCPUs (Intel Xeon 6975P-C).", "pydefect, finite-size charge corrections, 18 runs: 2 to 3 s each on 4 vCPUs (AMD EPYC), summing to 43 s.", "Its runs, timed or not, include those on the perfect crystal, and the semilocal search for the defect's structures."]}}